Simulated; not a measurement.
{"formula": "Rb2Sb2OF10", "space_group": "P2_1/c", "property": "band gap", "method": {"name": "HSE06, without phonons or spin–orbit coupling, but for the values that name the coupling", "program": "dft"}, "notes": ["The change that spin–orbit coupling makes to the gap is from HSE06 made self-consistent with it."], "values": {"band_gap_eV": 6.28, "gap_type": "direct", "valence_top_at": "Γ", "conduction_bottom_at": "Γ", "least_direct_gap_eV": 6.28, "band_gap_with_spin_orbit_eV": 6.28, "least_direct_gap_with_spin_orbit_eV": 6.28}, "structure": {"cell": {"a": 7.993, "b": 15.183, "c": 10.815, "beta": 129.81}, "sites": [["Rb", "4e", 0.0393, 0.0438, 0.3334], ["Rb", "4e", 0.286, 0.1822, 0.0398], ["Sb", "4e", 0.1619, 0.7411, 0.9426], ["Sb", "4e", 0.4297, 0.5733, 0.6889], ["O", "4e", 0.1985, 0.6578, 0.5656], ["F", "4e", 0.0144, 0.682, 0.0043], ["F", "4e", 0.1111, 0.2107, 0.2391], ["F", "4e", 0.0987, 0.6416, 0.8115], ["F", "4e", 0.2611, 0.5017, 0.717], ["F", "4e", 0.287, 0.7022, 0.3612], ["F", "4e", 0.3155, 0.5044, 0.5014], ["F", "4e", 0.3413, 0.512, 0.1867], ["F", "4e", 0.381, 0.1333, 0.8319], ["F", "4e", 0.44, 0.1323, 0.6124], ["F", "4e", 0.4296, 0.6888, 0.1145]], "relaxed_in": "r²SCAN", "starting_structure": "a calculated one from the Materials Project"}, "ground_state": {"method": "r²SCAN", "program": "dft", "energy_above_hull_meV_per_atom": 0, "band_gap_eV": 5.0, "band_gap_with_spin_orbit_eV": 5.01, "magnetic_order": "none"}, "notes_on_the_results": {"on_the_method": {"known_error": "In our tests on 19 crystals other than halides to which it gave over 6 eV, HSE06 missed the measured gap, mostly an edge of absorption, by 0.65 eV on average, and was usually too narrow."}}, "run_times": {"this_property": ["HSE06 single point with band energies (60 atoms, 6 k-points, bands at 6 k-points): 90 s on 32 vCPUs (Intel Xeon).", "HSE06 single point (60 atoms, 4 k-points): 34 s on 32 vCPUs (Intel Xeon).", "HSE06+SOC single point (60 atoms, 4 k-points): 3.6 min on 32 vCPUs (Intel Xeon).", "Together these used 3.0 vCPU-hours."]}}